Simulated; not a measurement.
{"conductor": "PtSi (MnP type)", "space_group": "Pnma (62)", "shape": "a free-standing (001) film with both faces ending in Si that, as cut, lies 0.66 Å above the next layer, of Pt", "atoms_in_the_bare_cut's_repeat": "Pt12Si12", "nominal_thickness_nm_at_r²SCAN's_lattice": 1.79, "series": ["The (001) films of PtSi (MnP type) with both faces ending in Si that, as cut, lies 0.66 Å above the next layer, of Pt", "Conductors' bare films of about 1.8 nm in thickness"], "about": "The ballistic conductance counts the channels that are open along the current, with the atoms at rest. It's the most that this perfect periodic structure could pass, with ideal contacts, and isn't a resistivity: a real line conducts far less once it's longer than a mean free path, and roughness can scatter its surface's states most.", "method": "Plane-wave PAW DFT in VASP, in r²SCAN, PBEsol, RPBE and PBEsol+SOC, at 450 eV, with the datasets Si and Pt, about 15 Å of vacuum and no dipole correction. The structure is r²SCAN's, and in PBEsol and RPBE it's scaled evenly to that method's own bulk volume, without being relaxed again. PBEsol+SOC adds spin–orbit coupling to PBEsol's converged potential, without further self-consistency. The self-consistent run, which gives the work function, has a Gaussian smearing of 0.06 eV, and k-points that span 60 Å or more. In its fixed potential we took the bands and their slopes at 104 k-points in r²SCAN. Our own script then continued each level linearly across its cell of that mesh, found the chemical potential at 300 K, and averaged the number of open channels over the electrons' energies. The bulk's values are calculated likewise, along the same direction. The nominal thickness is that of a layer that holds the conductor's atoms at the bulk's mean volume for an atom. The excess energy is at 0 K, over as much of the bulk crystal as its atoms make. 1 fΩ m² is 10⁻¹⁵ Ω m², and one quantum is 77.5 µS.", "structure_found_by": "It's a flat cut through the crystal. It keeps r²SCAN's bulk lattice along its plane, in the shortest repeat. PBEsol relaxed all its atoms, both as cut and from a shaken start with no symmetry. The shaken one ended no lower, to within 8 meV, so r²SCAN then relaxed the other. Longer repeats and other packings weren't searched, so it needn't be the lowest form, and a real film might reconstruct or break up. r²SCAN's relaxation has 0.1 eV of smearing, and k-points that span 40 Å or more. With those it also tried a start with parallel moments and one with mixed signs. No moment of 0.1 μB stayed that lowers the cell by 3 meV, so the final runs start with no spin.", "tests": "Our sums gave free electrons' exact conductance within 1% in one, two and three dimensions, but they can miscount at a node or a small gap, usually upwards, unless the mesh there is very fine. Several metals' bulk conductances are within about 1% of those that a second code, our DFT code, gave by another method, and CoSi's and CuAl2's within 3%. A finer mesh moved most tested bulks' by at most about 1%. In seven films, of Cu, Ru, Mo, NiAl, MoP, CoSi and NbAs, a cutoff of 600 eV, 5 Å more vacuum, denser k-points or a finer mesh for the bands moved r²SCAN's conductance by at most 1.1%, its excess energy by 0.4% and its work function by 0.03 eV (0.7%). ", "lab_check": "The conductance hasn't been checked against measurements. The work functions missed our check, on 24 clean faces of ten elements, in films of 1.5 nm or more, against Derry, Kern and Worth's recommended values (as arXiv:1902.07811 quotes them). On average r²SCAN's were 0.28 eV (5.9%) off, PBEsol's 0.20 eV (4.2%) and RPBE's 0.41 eV (8.7%), mostly too low, where our mark was 5%. Their changes between faces were 38 to 43% off, against a mark of 35%, though about 89% had the right sign.", "results": {"r²SCAN": {"ballistic_conductance_along": {"[010]": {"in_quanta_of_2e2_over_h_per_nm_of_width": 10.2, "per_area_of_the_cross_section_per_fOhm_m2": 0.444, "the_bulk's_per_fOhm_m2": 0.429, "over_the_bulk's": 1.03, "quanta_with_the_chemical_potential_shifted_by_eV": {"-0.2": 11.8, "-0.1": 11.0, "+0.1": 9.88, "+0.2": 9.76}, "conductivity_over_the_bulk's_if_all_states_had_one_lifetime": 0.916}, "[100]": {"in_quanta_of_2e2_over_h_per_nm_of_width": 7.95, "per_area_of_the_cross_section_per_fOhm_m2": 0.345, "the_bulk's_per_fOhm_m2": 0.456, "over_the_bulk's": 0.756, "quanta_with_the_chemical_potential_shifted_by_eV": {"-0.2": 8.61, "-0.1": 8.32, "+0.1": 8.02, "+0.2": 8.29}, "conductivity_over_the_bulk's_if_all_states_had_one_lifetime": 0.623}}, "density_of_states_at_the_chemical_potential_per_eV_and_atom_of_the_conductor": 0.222, "the_bulk's_density_of_states": 0.222, "work_function_eV": 4.85, "excess_energy_eV_per_atom": 0.167, "excess_energy_per_nominal_surface_J_m2": 1.58}, "PBEsol": {"lengths_scaled_by": 0.9954, "ballistic_conductance_along": {"[010]": {"in_quanta_of_2e2_over_h_per_nm_of_width": 10.3, "per_area_of_the_cross_section_per_fOhm_m2": 0.448, "the_bulk's_per_fOhm_m2": 0.434, "over_the_bulk's": 1.03, "quanta_with_the_chemical_potential_shifted_by_eV": {"-0.2": 11.7, "-0.1": 11.2, "+0.1": 9.96, "+0.2": 9.91}, "conductivity_over_the_bulk's_if_all_states_had_one_lifetime": 0.913}, "[100]": {"in_quanta_of_2e2_over_h_per_nm_of_width": 7.93, "per_area_of_the_cross_section_per_fOhm_m2": 0.346, "the_bulk's_per_fOhm_m2": 0.45, "over_the_bulk's": 0.768, "quanta_with_the_chemical_potential_shifted_by_eV": {"-0.2": 8.48, "-0.1": 8.23, "+0.1": 7.95, "+0.2": 8.42}, "conductivity_over_the_bulk's_if_all_states_had_one_lifetime": 0.638}}, "density_of_states_at_the_chemical_potential_per_eV_and_atom_of_the_conductor": 0.237, "the_bulk's_density_of_states": 0.233, "work_function_eV": 4.81, "excess_energy_eV_per_atom": 0.179, "excess_energy_per_nominal_surface_J_m2": 1.71}, "RPBE": {"lengths_scaled_by": 1.0107, "ballistic_conductance_along": {"[010]": {"in_quanta_of_2e2_over_h_per_nm_of_width": 10.1, "per_area_of_the_cross_section_per_fOhm_m2": 0.435, "the_bulk's_per_fOhm_m2": 0.425, "over_the_bulk's": 1.02, "quanta_with_the_chemical_potential_shifted_by_eV": {"-0.2": 12.0, "-0.1": 11.0, "+0.1": 9.76, "+0.2": 9.56}, "conductivity_over_the_bulk's_if_all_states_had_one_lifetime": 0.906}, "[100]": {"in_quanta_of_2e2_over_h_per_nm_of_width": 7.94, "per_area_of_the_cross_section_per_fOhm_m2": 0.341, "the_bulk's_per_fOhm_m2": 0.434, "over_the_bulk's": 0.785, "quanta_with_the_chemical_potential_shifted_by_eV": {"-0.2": 8.64, "-0.1": 8.41, "+0.1": 7.91, "+0.2": 8.43}, "conductivity_over_the_bulk's_if_all_states_had_one_lifetime": 0.638}}, "density_of_states_at_the_chemical_potential_per_eV_and_atom_of_the_conductor": 0.252, "the_bulk's_density_of_states": 0.243, "work_function_eV": 4.69, "excess_energy_eV_per_atom": 0.135, "excess_energy_per_nominal_surface_J_m2": 1.25}, "PBEsol+SOC": {"lengths_scaled_by": 0.9954, "ballistic_conductance_along": {"[010]": {"in_quanta_of_2e2_over_h_per_nm_of_width": 10.1, "per_area_of_the_cross_section_per_fOhm_m2": 0.439, "the_bulk's_per_fOhm_m2": 0.407, "over_the_bulk's": 1.08, "quanta_with_the_chemical_potential_shifted_by_eV": {"-0.2": 10.8, "-0.1": 10.6, "+0.1": 9.68, "+0.2": 9.46}, "conductivity_over_the_bulk's_if_all_states_had_one_lifetime": 0.918}, "[100]": {"in_quanta_of_2e2_over_h_per_nm_of_width": 7.89, "per_area_of_the_cross_section_per_fOhm_m2": 0.344, "the_bulk's_per_fOhm_m2": 0.451, "over_the_bulk's": 0.763, "quanta_with_the_chemical_potential_shifted_by_eV": {"-0.2": 7.77, "-0.1": 8.09, "+0.1": 8.08, "+0.2": 8.73}, "conductivity_over_the_bulk's_if_all_states_had_one_lifetime": 0.603}}, "density_of_states_at_the_chemical_potential_per_eV_and_atom_of_the_conductor": 0.253, "the_bulk's_density_of_states": 0.242}}, "agreement_on_the_conductance_per_area": {"[010]": {"range_across_methods_as_percent_of_their_mean": 3, "it_is": "within 3% of the bulk's in at least one method"}, "[100]": {"range_across_methods_as_percent_of_their_mean": 1, "it_is": "below the bulk's in every method"}}, "inside_the_film": {"about": "In r²SCAN. The shares of the conductance along [010] weigh each state by its projections on the atoms' spheres, which favour d orbitals.", "layers": 24, "spacings_of_the_top_layers_in_the_bulk_and_here_A": [[0.663, 0.882], [0.669, 0.409], [0.663, 0.583]], "percent_of_the_conductance_by_layer_from_the_top": [["Si", 4.2], ["Pt", 7.7], ["Pt", 6.3], ["Si", 1.9], ["Si", 1.6], ["Pt", 6.1], ["Pt", 5.8], ["Si", 1.8], ["Si", 1.6], ["Pt", 5.6], ["Pt", 5.7], ["Si", 1.6], ["Si", 1.6], ["Pt", 5.7], ["Pt", 5.6], ["Si", 1.6], ["Si", 1.8], ["Pt", 5.8], ["Pt", 6.1], ["Si", 1.6], ["Si", 1.9], ["Pt", 6.3], ["Pt", 7.7], ["Si", 4.2]]}, "structure_in_r²SCAN": {"repeat_A": [[3.6133, 0.0, 0.0], [0.0, 5.6158, 0.0]], "currents'_directions": {"[010]": [1.0, 0.0, 0.0], "[100]": [0.0, -1.0, 0.0]}, "atoms_A": [["Si", 4.517, -1.061, 7.488], ["Pt", 2.71, -2.799, 8.37], ["Pt", 2.71, -0.065, 8.779], ["Si", 4.517, -3.944, 9.362], ["Si", 2.71, -1.759, 10.507], ["Pt", 4.517, 0.036, 11.155], ["Pt", 4.517, -2.767, 11.822], ["Si", 2.71, -4.589, 12.454], ["Si", 4.517, -1.002, 13.456], ["Pt", 2.71, -2.849, 14.139], ["Pt", 2.71, -0.038, 14.789], ["Si", 4.517, -3.809, 15.458], ["Si", 2.71, -1.806, 16.442], ["Pt", 4.517, 0.038, 17.111], ["Pt", 4.517, -2.767, 17.761], ["Si", 2.71, -4.614, 18.444], ["Si", 4.517, -1.027, 19.446], ["Pt", 2.71, -2.849, 20.078], ["Pt", 2.71, -0.036, 20.745], ["Si", 4.517, -3.856, 21.393], ["Si", 2.71, -1.671, 22.538], ["Pt", 4.517, 0.065, 23.121], ["Pt", 4.517, -2.817, 23.53], ["Si", 2.71, -4.554, 24.412]]}, "run_times": ["r²SCAN relaxation of a bulk crystal, in VASP, 2 runs (8 atoms): 146 to 396 s each on 16 vCPUs (AMD EPYC).", "r²SCAN bands of a bulk crystal, in VASP (8 atoms): 696 s on 32 vCPUs (AMD EPYC).", "PBEsol relaxation of a bulk crystal, in VASP, 2 runs (8 atoms): 35 to 185 s each on 16 vCPUs (Intel Xeon).", "PBEsol bands of a bulk crystal, in VASP (8 atoms): 383 s on 32 vCPUs (Intel Xeon).", "RPBE relaxation of a bulk crystal, in VASP, 2 runs (8 atoms): 37 to 181 s each on 16 vCPUs (AMD EPYC, Intel Xeon).", "RPBE bands of a bulk crystal, in VASP (8 atoms): 431 s on 32 vCPUs (AMD EPYC).", "PBEsol bands with spin–orbit coupling of a bulk crystal, in VASP (8 atoms): 1,578 s on 32 vCPUs (AMD EPYC).", "PBEsol relaxation of a film, in VASP, 2 runs (24 atoms): 808 to 820 s each on 32 vCPUs (AMD EPYC).", "r²SCAN relaxation of a film, in VASP (24 atoms): 1,723 s on 32 vCPUs (AMD EPYC).", "r²SCAN single point of a film, in VASP, 2 runs (24 atoms): 1,331 to 1,439 s each on 32 vCPUs (AMD EPYC).", "r²SCAN bands of a film, in VASP (24 atoms): 2,072 s on 32 vCPUs (AMD EPYC).", "r²SCAN single point of a bulk crystal, in VASP (8 atoms): 205 s on 16 vCPUs (AMD EPYC).", "PBEsol bands of a film, in VASP (24 atoms): 1,021 s on 32 vCPUs (AMD EPYC).", "PBEsol single point of a bulk crystal, in VASP (8 atoms): 107 s on 16 vCPUs (Intel Xeon).", "RPBE bands of a film, in VASP (24 atoms): 845 s on 32 vCPUs (Intel Xeon).", "RPBE single point of a bulk crystal, in VASP (8 atoms): 110 s on 16 vCPUs (AMD EPYC).", "PBEsol bands with spin–orbit coupling of a film, in VASP (24 atoms): 3,105 s on 32 vCPUs (Intel Xeon)."]}